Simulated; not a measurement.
{"formula": "Ba3B2S6", "space_group": "C2/c", "property": "spin–orbit splittings at the band edges", "method": {"name": "r²SCAN with spin–orbit coupling", "program": "dft", "known_error": "In our tests on 11 semiconductors with no atom heavier than tellurium, r²SCAN's split-off energies were typically 5% under the measured ones (in Carrier and Wei, arXiv:cond-mat/0403409), while its gaps are usually too narrow, and its spin splittings have had only one test against measurement (Sakano et al., arXiv:1205.3005)."}, "notes": ["The bands, and so the gap, were made self-consistent with spin–orbit coupling, with no atom moved.", "The crystal has an inversion, which with time reversal keeps every level twofold, so no band's spins are split.", "Coordinates of k are in the reciprocal axes of the conventional cell.", "The remaining notes are on the crystal's structure and ground state.", "The gap in r²SCAN+rVV10 is typically 20 to 30% too narrow, by our tests."], "structure": {"cell": {"a": 10.738, "b": 6.823, "c": 16.043, "beta": 100.79}, "sites": [["Ba", "4e", 0, 0.0179, 0.25], ["Ba", "8f", 0.1631, 0.4867, 0.5872], ["B", "8f", 0.1382, 0.3989, 0.8652], ["S", "8f", 0.0774, 0.2087, 0.9286], ["S", "8f", 0.1117, 0.3451, 0.3909], ["S", "8f", 0.2192, 0.316, 0.7818]], "relaxed_in": "r²SCAN+rVV10", "starting_structure": "a guess, made by putting other elements into another crystal's structure, and relaxing or resizing it with learned potentials"}, "values": {"r²SCAN_gap_without_the_coupling_eV": 2.48, "r²SCAN_gap_with_the_coupling_eV": 2.48, "valence_top_at": "near k = (0.42, 0, −0.58)", "conduction_bottom_at": "Γ", "valence_spin_splitting_meV": 0, "valence_spin_splitting_coefficient_α_eV_Å": 0, "conduction_spin_splitting_meV": 0, "conduction_spin_splitting_coefficient_α_eV_Å": 0}, "ground_state": {"method": "r²SCAN+rVV10", "program": "dft", "energy_above_hull_meV_per_atom": 11, "magnetic_order": "none"}, "notes_on_the_results": {"notes": ["Without the coupling, neither edge is a threefold level that lies clear of the other bands, so no split-off energy is given."]}, "run_times": {"this_property": ["r²SCAN single point (22 atoms, 24 k-points): 19 s on 4 vCPUs (AMD EPYC).", "r²SCAN single point (22 atoms, 72 k-points): 11 s on 16 vCPUs (AMD EPYC).", "r²SCAN single point with band energies, 2 runs (22 atoms, 24 k-points): 8 s (bands at 15 k-points) and 17 s (bands at 53 k-points) on 16 vCPUs (AMD EPYC).", "r²SCAN+SOC single point with band energies (22 atoms, 24 k-points, with a search for the band edges over many further k-points): 36 s on 16 vCPUs (AMD EPYC).", "Together these used 20 vCPU-minutes."]}}